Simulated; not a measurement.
{"formula": "Rb2LiAlP2", "space_group": "Ibam", "property": "band gap", "method": {"name": "HSE06, without phonons or spin–orbit coupling, but for the values that name the coupling", "program": "dft", "known_error": "In our tests on 150 semiconductors to which it gave 1 to 4 eV, HSE06 missed the measured gap by 0.3 eV on average, and was up to about 1 eV too narrow in ionic ones."}, "notes": ["HSE06's band edges were sought on its k-mesh, at points where the ground state's bands lie at or near their edges, and where its own levels pointed to a narrower gap. So a place that symmetry doesn't fix is usually taken from those bands, and is only rough.", "Coordinates of k are in the reciprocal axes of the conventional cell."], "values": {"band_gap_eV": 2.62, "gap_type": "indirect", "valence_top_at": "near k = (0.47, 0, 0)", "conduction_bottom_at": "Γ", "least_direct_gap_eV": 2.86, "least_direct_gap_at": "Γ", "band_gap_with_spin_orbit_eV": 2.62}, "structure": {"cell": {"a": 6.224, "b": 15.324, "c": 6.141}, "sites": [["Rb", "8j", 0.2244, 0.1756, 0], ["Li", "4a", 0, 0, 0.25], ["Al", "4b", 0.5, 0, 0.25], ["P", "8j", 0.2193, 0.4161, 0]], "relaxed_in": "r²SCAN+rVV10", "starting_structure": "a calculated one, made by putting other elements into a structure from the Materials Project or the Crystallography Open Database and relaxing it with the learned potential PET-OMat"}, "ground_state": {"method": "r²SCAN+rVV10", "program": "dft", "energy_above_hull_meV_per_atom": 0, "band_gap_eV": 2.26, "magnetic_order": "none"}, "notes_on_the_results": {"notes": ["Spin–orbit coupling doesn't change the gap in r²SCAN on this structure, and so is taken not to change HSE06's."]}, "run_times": {"this_property": ["HSE06 single point with band energies (12 atoms, 32 k-points, bands at 10 k-points): 13 s on 16 vCPUs (Intel Xeon).", "r²SCAN single point, 2 runs (12 atoms): 8 s (32 k-points) and 9 s (147 k-points) on 4 vCPUs.", "r²SCAN single point with band energies, 2 runs (12 atoms, 32 k-points, bands at 62 k-points): 4 to 5 s each on 16 vCPUs (AMD EPYC).", "r²SCAN+SOC single point with band energies (12 atoms, 32 k-points, with a search for the band edges over many further k-points): 9 s on 16 vCPUs (AMD EPYC).", "Together these used 9.4 vCPU-minutes.", "Of these, the runs added for a study of the band edges with spin–orbit coupling (methods run: r²SCAN, r²SCAN+SOC) used 5.9 vCPU-minutes.", "A calculation may also rest on runs that weren't added for it."]}}